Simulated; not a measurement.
{"formula": "Ni(NH3)4(NO2)2", "space_group": "C2/m", "property": "band gap", "method": {"name": "HSE06, without phonons or spin–orbit coupling", "program": "dft", "known_error": "In our tests on 44 magnetic insulators of 3d metals, HSE06 missed the measured gap, mostly an edge of absorption, by 0.7 eV on average, and was usually too wide."}, "notes": ["The least direct gap is taken within one spin.", "HSE06's band edges were sought on its k-mesh, at points where the ground state's bands lie at or near their edges, and where its own levels pointed to a narrower gap. So a place that symmetry doesn't fix is usually taken from those bands, and is only rough.", "Excitations within a partly filled d shell can absorb light far below this gap.", "Coordinates of k are in the reciprocal axes of the conventional cell.", "The remaining notes are on the crystal's structure and ground state.", "r²SCAN+U+rVV10 can choose the wrong magnetic order, or give one to a crystal that really has none."], "caution": "The crystal's structure or ground state is in some doubt; see the notes after the results.", "values": {"band_gap_eV": 3.64, "gap_type": "indirect", "valence_top_at": "zone-boundary point k = (1, 0, −0.5)", "conduction_bottom_at": "near k = (0.07, 0, 0.27)", "least_direct_gap_eV": 3.71, "least_direct_gap_at": "zone-boundary point k = (1, 0, −0.5)", "sizes_of_the_largest_moments_within_atomic_spheres_μB": {"Ni": 1.68}}, "structure": {"cell": {"a": 10.584, "b": 6.643, "c": 5.79, "beta": 115.07}, "sites": [["Ni", "2a", 0, 0, 0], ["O", "4i", 0.2157, 0, 0.7957], ["O", "4i", 0.3078, 0, 0.2031], ["N", "4i", 0.2007, 0, 0.9999], ["N", "8j", 0.0651, 0.2286, 0.2777], ["H", "8j", 0.0159, 0.3195, 0.7387], ["H", "8j", 0.1087, 0.175, 0.4595], ["H", "8j", 0.1377, 0.3189, 0.2577]], "relaxed_in": "r²SCAN+U+rVV10 (U = 2.4 eV on Ni)", "starting_structure": "a measured one, of the deuterated compound, from the Crystallography Open Database"}, "ground_state": {"method": "r²SCAN+U+rVV10", "program": "dft", "energy_above_hull_meV_per_atom": 196, "band_gap_eV": 2.19, "magnetic_order": "ferromagnetic", "kind_of_order_is_decided_in_this_method": false}, "notes_on_the_results": {"notes": ["Both edges belong to the majority spin.", "The remaining notes are on the crystal's structure and ground state.", "Learned potentials relaxed some other structures of this formula and put them higher, and DFT didn't calculate them, so one may still be lower.", "The magnetic order is undecided, since the lowest states are too close to rank with confidence.", "The gap depends on the order: in r²SCAN+U+rVV10 and on the same k-points, another state, with opposed spins and no net moment, has a gap that is 0.09 eV wider."]}, "run_times": {"this_property": ["HSE06 single point with band energies (23 atoms, 48 k-points, bands at 6 k-points, spin-polarised): 31 s on 16 vCPUs (AMD EPYC)."]}}